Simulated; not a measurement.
{"formula": "Zr2Si", "space_group": "P-62m", "property": "electric field gradients and quadrupole couplings", "method": {"name": "r²SCAN", "program": "dft", "known_error": "In our tests on 74 crystals, 83 quadrupole couplings of various elements lay typically 10% from the measured ones, and within 25% four times in five, though small ones can be far off."}, "notes": ["The gradients are for atoms at rest. Vzz is the tensor's principal value of largest size. A coupling is the size of eQVzz/h, for the isotope's tabulated quadrupole moment Q (Stone, IAEA, INDC(NDS)-0833, 2021). A site's number counts its element's sites in the structure's order."], "caution": "Some of these results are doubtful; see the notes after them.", "values": {"sites": {"Zr1": {"Vzz_1e21_V_per_m2": 2.27, "asymmetry": 0.65, "Vzz_axis": "at right angles to c", "isotope": "91Zr", "quadrupole_coupling_size_MHz": 9.65, "highest_NQR_line_MHz": 2.7}, "Zr2": {"Vzz_1e21_V_per_m2": -3.13, "asymmetry": 0.26, "Vzz_axis": "at right angles to c", "isotope": "91Zr", "quadrupole_coupling_size_MHz": 13.3, "highest_NQR_line_MHz": 3.94}, "Si1": {"Vzz_1e21_V_per_m2": -1.84, "asymmetry": 0.0}, "Si2": {"Vzz_1e21_V_per_m2": 2.79, "asymmetry": 0.0}}}, "structure": {"cell": {"a": 7.379, "c": 3.785}, "sites": [["Zr", "3f", 0.4051, 0, 0], ["Zr", "3g", 0.7441, 0, 0.5], ["Si", "1a", 0, 0, 0], ["Si", "2d", "1/3", "2/3", 0.5]], "relaxed_in": "r²SCAN", "starting_structure": "a calculated one from the Alexandria database"}, "ground_state": {"method": "r²SCAN", "program": "dft", "energy_above_hull_meV_per_atom": 56, "magnetic_order": "none"}, "notes_on_the_results": {"notes": ["At Si1 and Si2, a coarser mesh of k-points may change the gradient by up to a quarter, or by 0.04 × 10²¹ V/m² where it is small.", "The remaining notes are on the crystal's structure and ground state.", "The crystal lies 56 meV per atom above another structure of this formula, a measured one (COD 2310931) in space group I4/mcm."]}, "run_times": {"this_property": ["r²SCAN single point with electric field gradients (9 atoms, 2,662 k-points): 17 s on 16 vCPUs (AMD EPYC).", "r²SCAN single point with electric field gradients (9 atoms, 1,377 k-points): 24 s on 4 vCPUs (AMD EPYC).", "Together these used 6.1 vCPU-minutes."]}}